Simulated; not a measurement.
{"formula": "MnCr2VO6", "space_group": "P1", "property": "band gap and magnetic moments under pressure", "method": {"name": "r²SCAN+U (U = 1.7 eV on Mn, 1 eV on Cr and 1 eV on V), from cells of slightly less and more volume with the shape and atoms relaxed, at 0 K", "program": "dft", "known_error": "In our tests of r²SCAN on nine mostly stiff crystals without moments, the gap's dE/d ln V was on average 1.0 eV from the measured one and its dE/dP 7 meV per GPa, though a soft crystal's error per GPa can be many times that, and those tests say nothing of a magnet's slopes."}, "notes": ["The remaining notes are on the crystal's structure and ground state.", "In our tests on oxides, the gap in r²SCAN with a U missed measured ones by 0.5 eV on average, and was about as often too wide as too narrow.", "r²SCAN+U can choose the wrong magnetic order, or give one to a crystal that really has none."], "structure": {"cell": {"a": 5.017, "b": 5.059, "c": 5.446, "alpha": 62.02, "beta": 62.16, "gamma": 60.02}, "sites": [["Mn", "1a", 0, 0, 0], ["Cr", "1a", 0.2889, 0.2879, 0.1253], ["Cr", "1a", 0.7877, 0.7964, 0.6196], ["V", "1a", 0.4956, 0.4832, 0.5288], ["O", "1a", 0.0875, 0.4162, 0.8232], ["O", "1a", 0.1943, 0.8843, 0.3428], ["O", "1a", 0.409, 0.67, 0.8301], ["O", "1a", 0.5571, 0.2015, 0.3492], ["O", "1a", 0.6678, 0.0831, 0.8301], ["O", "1a", 0.8714, 0.5618, 0.3522]], "relaxed_in": "r²SCAN+U (U = 1.7 eV on Mn, 1 eV on Cr and 1 eV on V)", "starting_structure": "a calculated one from the Alexandria database"}, "values": {"gap_slope_with_pressure_meV_per_GPa": -14.7, "gap_slope_with_log_volume_eV": 3.02, "least_direct_gap_slope_with_log_volume_eV": 3.38, "log_moment_slope_with_log_volume": 0.2, "hydrostatic_bulk_modulus_GPa": 205}, "ground_state": {"method": "r²SCAN+U", "program": "dft", "energy_above_hull_meV_per_atom": 55, "band_gap_eV": 0.6, "magnetic_order": "ferrimagnetic"}, "notes_on_the_results": {"notes": ["With 2% less and more volume (steps of 0.02 in ln V), and the shape and atoms relaxed, in the same magnetic order, the pressure changes by +4.28 and −3.92 GPa, which is a bulk modulus of 205 GPa. Each 1% of volume changes a by 0.29%, b by 0.33% and c by 0.34%, and the angles too.", "The r²SCAN+U gap changes by −60 meV when squeezed and by +61 meV when stretched, so dE/d ln V is 3.02 eV and dE/dP is −14.7 meV per GPa.", "The least direct gap changes by −68 meV when squeezed and by +67 meV when stretched, so its dE/d ln V is 3.38 eV and its dE/dP is −16.5 meV per GPa.", "The integral of the spin density's size, which is 1.19 μB per atom, changes by −0.40% when squeezed and by +0.41% when stretched, so d ln m/d ln V is 0.20."]}, "run_times": {"this_property": ["r²SCAN+U relaxation in a fixed cell, 9 runs (10 atoms, 448 k-points, spin-polarised): from 33 s (1 step) to 2.2 min (6 steps) on 16 vCPUs (AMD EPYC), summing to 14 min.", "r²SCAN+U single point with band energies, 3 runs (10 atoms, 448 k-points, spin-polarised): from 28 s (bands at 118 k-points) to 36 s (bands at 160 k-points) on 16 vCPUs (AMD EPYC), summing to 96 s.", "Together these used 4.2 vCPU-hours."]}}